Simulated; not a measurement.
{"formula": "Ca2CrVO6", "space_group": "P2_1/c", "property": "electric field gradients and quadrupole couplings", "method": {"name": "r²SCAN+U (U = 1 eV on Cr and 1 eV on V)", "program": "dft", "known_error": "In our tests on 74 crystals, none a known magnet or with a U, 83 quadrupole couplings lay typically 10% from the measured ones, but small ones can be far off, and in four salts with nearly degenerate d orbitals Fe's Mössbauer splittings were mostly 1.6 to 3 times too large."}, "notes": ["The gradients are for atoms at rest. Vzz is the tensor's principal value of largest size. A coupling is the size of eQVzz/h, for the isotope's tabulated quadrupole moment Q (Stone, IAEA, INDC(NDS)-0833, 2021). A site's number counts its element's sites in the structure's order.", "The gradients are those of the magnetic state, whose order, uneven filling of the orbitals or slight distortion can give a site a gradient or an asymmetry that the structure's symmetry forbids. Where it makes a site's atoms differ, the largest is given. An NQR line leaves out the hyperfine field of that order, which would split it.", "The remaining notes are on the crystal's structure and ground state.", "In our tests on oxides, the gap in r²SCAN with a U missed measured ones by 0.5 eV on average, and was about as often too wide as too narrow.", "r²SCAN+U can choose the wrong magnetic order, or give one to a crystal that really has none."], "caution": "Some of these results are doubtful; see the notes after them.", "values": {"sites": {"Ca": {"Vzz_1e21_V_per_m2": -1.89, "asymmetry": 0.82, "isotope": "43Ca", "quadrupole_coupling_size_MHz": 1.86, "highest_NQR_line_MHz": 0.371}, "Cr": {"Vzz_1e21_V_per_m2": -0.29, "asymmetry": 0.32, "isotope": "53Cr", "quadrupole_coupling_size_MHz": 1.05, "highest_NQR_line_MHz": 0.532}, "V": {"Vzz_1e21_V_per_m2": -0.71, "asymmetry": 0.31, "Vzz_axis": "at 21° to its shortest bond (to O)", "isotope": "51V", "quadrupole_coupling_size_MHz": 0.889, "highest_NQR_line_MHz": 0.189}, "O1": {"Vzz_1e21_V_per_m2": 4.76, "asymmetry": 0.12, "isotope": "17O", "quadrupole_coupling_size_MHz": 2.95, "highest_NQR_line_MHz": 0.881}, "O2": {"Vzz_1e21_V_per_m2": 4.83, "asymmetry": 0.28, "isotope": "17O", "quadrupole_coupling_size_MHz": 2.99, "highest_NQR_line_MHz": 0.884}, "O3": {"Vzz_1e21_V_per_m2": 4.89, "asymmetry": 0.29, "isotope": "17O", "quadrupole_coupling_size_MHz": 3.03, "highest_NQR_line_MHz": 0.894}}}, "structure": {"cell": {"a": 5.29, "b": 5.354, "c": 9.18, "beta": 125.14}, "sites": [["Ca", "4e", 0.2569, 0.0397, 0.7495], ["Cr", "2a", 0, 0, 0], ["V", "2d", 0.5, 0, 0.5], ["O", "4e", 0.1872, 0.014, 0.2559], ["O", "4e", 0.2522, 0.7057, 0.0352], ["O", "4e", 0.332, 0.2174, 0.0364]], "relaxed_in": "r²SCAN+U (U = 1 eV on Cr and 1 eV on V)", "starting_structure": "a calculated one from the Alexandria database"}, "ground_state": {"method": "r²SCAN+U", "program": "dft", "energy_above_hull_meV_per_atom": 41, "magnetic_order": "antiferromagnetic"}, "notes_on_the_results": {"notes": ["By Löwdin's projections, V's d orbitals hold 3.15 electrons, and dxy + dx²−y² − (dxz + dyz)/2 − dz² is −0.03, with z along the axis of Vzz. These counts move charge from anions to cations, so they compare only between sites with like neighbours, and to about 0.03 electron. A positive imbalance makes Vzz more positive, but uneven p orbitals, which aren't counted, often outweigh it.", "Where the asymmetry is near 1, Vzz's sign and axis say little."]}, "run_times": {"this_property": ["r²SCAN+U single point with electric field gradients (20 atoms, 200 k-points, spin-polarised): 56 s on 16 vCPUs (AMD EPYC).", "r²SCAN+U single point (20 atoms, 200 k-points, spin-polarised): 57 s on 16 vCPUs (AMD EPYC).", "Together these used 30 vCPU-minutes."]}}